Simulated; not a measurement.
{"film": "amorphous In–Zn oxide (In:Zn = 5:1)", "defect": "an oxygen vacancy", "method": "Plane-wave PAW DFT in VASP 6.6.1, with the potentials In_d, Ga_d_GW, Zn, O and H, at 450 eV, in a periodic amorphous cell of about 72 metal atoms, made self-consistent at the one k-point (¼, ¼, ¼). Each run begins with a rough one in PBEsol, which in a charged cell gives a BRMIX warning, as it starts from neutral atoms. Every run is a single point at a structure that r²SCAN relaxed in our DFT code, in a cell that a learned potential had quenched. A defect's structure is a minimum from a search about one site. It needn't be the lowest there, nor its charge the stable one. The cell has one defect for about 100 O, and a uniform background cancels any charge. Its O are matched to the perfect film's by the least movement, which also names any vacant site, and a distance from the defect is from the nearest of that site and its H. r²SCAN and LAK are meta-GGAs, and HSE06 is a screened hybrid. A quadrupole coupling, as NMR sees it, is C_Q = eQV_zz/h, where V_zz is the largest principal value in size of the electric field gradient at the nucleus, with the atoms at rest and no spin. η is that tensor's asymmetry, from 0 to 1, and near 1 the sign of C_Q means little. Q is 2.85783 for ²H, −25.58 for ¹⁷O, 772 for ¹¹⁵In, 107 for ⁷¹Ga and 122 for ⁶⁷Zn, in mb (Pyykkö, Mol. Phys. 116, 1328, 2018), the last good to 8%. The cores are frozen, so their polarisation is left out. The atoms described are any H, any hydroxyl's O, the nearest metal to any H on metal and, where electrons are trapped, the nearby metal or pair of metals whose spheres gain most s electrons in r²SCAN. Beside an H, those must also match the metals that hold the electrons in our DFT code. If that leaves no O or no metal, the most changed one is added, which is that within 4 Å whose 1s level the defect moves most, up or down. In, Ga and Zn count as bonded to O within 2.65, 2.35 and 2.5 Å, and to H within 2.45, 2.2 and 2.25, and H to O within 1.3.", "film's_making": "The film is modelled by 7 cubic, periodic and stoichiometric cells of 174 atoms, with no surface and no hydrogen of their own. A learned potential cooled each from a melt, at 30 K/ps from 1,900 to 700 K, at no pressure. Most compositions were cooled more slowly, but those like this one then tend to crystallise. 1 more of this film's cells was dropped for beginning to crystallise. r²SCAN relaxed the cells to zero pressure, though a cube keeps a shear stress of about 1 GPa, and aged them: it put a vacancy (neutral, and +2) or a proton at each O, or a hydride beside each metal atom, relaxed, undid that and relaxed again, and kept any form that was over 0.04 eV lower with no O–O or metal–metal bond. A wider search can still find lower ones. A sputtered or ALD film isn't made so, and its structure may differ.", "known_errors": "Against PySCF's r²SCAN with all electrons in 11 small molecules, the gradients at In, Ga and Zn were on average 10 to 12% too small with the usual potentials, and 2 to 4% with semicore ones, which free the next s and p shells. With either they were about 4% too small at O, and 3% too large at H. In four cells of amorphous InGaZnO₄, semicore potentials raised In's by 10%, Ga's by 9% and Zn's by 4%. No value here is corrected for that. In five defects' cells with the usual potentials, a cutoff of 600 eV or four k-points moved an element's in r²SCAN by under 1% on average. No larger cell was tried, and no second code has repeated a film.", "lab_check": "Against seven measured couplings of Zn, Ga and O in crystalline oxides and hydroxides, r²SCAN's median miss was 20%, which misses our bar of 15%, LAK's 20% and HSE06's 18%. r²SCAN's were 20 to 26% too small at three Ga, 43% at the one Zn, and up to 17% too large at three O. With semicore potentials, which we tried afterwards, its median miss was 18%. We found none at In or H, or in a film.", "series": "Quadrupole couplings: oxygen vacancies in amorphous In–Zn oxide (In:Zn = 5:1)", "cell": {"name": "cell 1, site 137", "atoms_with_no_defect": "In60 Zn12 O102", "side_Å": 13.3, "film's_density_g/cm³": 6.63}, "charge": "0", "metals_about_the_vacant_site_in_the_perfect_film": "In3", "atoms_within_4_Å_of_the_defect_or_described_below,_by_their_numbers_in_this_cell,_xyz_in_Å": "the vacant site: 0.00 0.00 0.00; In 15: -0.53 0.59 1.72; In 50: -2.38 -0.37 -0.45; In 39: 2.09 0.31 -1.37; O 145: 1.00 -1.32 -2.13; O 85: -1.66 0.67 -2.09; O 141: 1.25 -2.57 0.77; O 100: 0.62 -0.87 2.81; In 21: 0.15 -2.92 -0.96; O 156: -1.67 -2.05 -1.66; O 165: -0.21 3.10 -0.57; O 80: -2.59 -1.19 1.48; In 35: 2.55 -1.09 1.71; O 164: 3.22 -0.98 -0.28; In 7: -0.71 -0.85 -3.20; O 113: 0.39 2.58 2.21; Zn 64: -0.16 -2.68 2.30; O 153: 1.50 1.75 -2.70; O 138: 3.03 2.11 -0.42; In 31: -1.51 2.72 -2.05; In 27: 2.41 2.79 1.48; O 78: -3.82 1.01 0.50; O 158: 3.09 0.94 2.36", "about_this_form": ["In r²SCAN this form's highest filled level lies over the conduction edge or within 0.3 eV of it, so in a larger cell the band may take its electrons."], "nuclei": [{"nucleus": "¹⁷O of atom 85", "is": "the most changed O within 4 Å", "neighbours_(and_how_many_O_each_metal_has)": "In at 2.05 Å (4 O), In at 2.07 Å (5 O), In at 2.11 Å (5 O)", "from_the_defect_Å": 2.75, "in_the_perfect_film": "In at 2.11 Å (4 O), In at 2.15 Å (6 O), In at 2.18 Å (5 O), In at 2.38 Å (6 O)", "moved_from_there_Å": 0.46, "in_the_perfect_film_in_r²SCAN": {"C_Q_MHz": -2.26, "η": 0.61}, "C_Q_MHz": {"r²SCAN": 4.87, "LAK": 4.43, "HSE06": 5.16}, "η": {"r²SCAN": 0.15, "LAK": 0.14, "HSE06": 0.17}}, {"nucleus": "¹¹⁵In of atom 15", "is": "a metal with a share of the trapped electrons", "neighbours": "O at 2.16, 2.19 and 2.25 Å; nearest metal In at 3.01 Å", "from_the_defect_Å": 1.9, "in_the_perfect_film": "O at 2.06, 2.09, 2.17, 2.19 and 2.29 Å; nearest metal In at 2.98 Å", "moved_from_there_Å": 0.19, "s_electrons_gained_in_r²SCAN": 0.22, "in_the_perfect_film_in_r²SCAN": {"C_Q_MHz": -279, "η": 0.18}, "C_Q_MHz": {"r²SCAN": -213, "LAK": -230, "HSE06": -229}, "η": {"r²SCAN": 0.55, "LAK": 0.5, "HSE06": 0.55}}], "other_atoms_within_4_Å": {"columns": "the atom (and its neighbours), its distance from the defect in Å, C_Q in MHz in the perfect film in r²SCAN, the same here in r²SCAN, LAK and HSE06, and η here in r²SCAN", "rows": ["In 50 (5 O, was 6 O) 2.45 -163 -232 -228 -250 0.13", "In 39 (4 O, was 5 O) 2.52 -231 621 608 652 0.45", "O 145 (In3) 2.70 3.71 3.97 3.58 4.26 0.52", "O 141 (In3Zn) 2.96 3.97 3.45 3.34 -3.59 0.94", "O 100 (In3Zn) 3.01 2.04 -2.80 -2.57 -2.87 0.88", "In 21 (5 O) 3.08 224 210 206 221 0.39", "O 156 (In3Zn) 3.12 0.93 1.17 1.16 1.16 0.86", "O 165 (In3) 3.16 4.68 3.96 3.68 4.24 0.54", "O 80 (In3) 3.21 2.07 3.22 2.97 3.37 0.49", "In 35 (6 O) 3.25 236 186 184 194 0.50", "O 164 (In3) 3.38 7.89 7.89 7.52 8.15 0.14", "In 7 (5 O) 3.39 -235 -207 -205 -218 0.64", "O 113 (In4) 3.42 -1.95 -2.19 -2.05 -2.45 0.19", "Zn 64 (5 O) 3.53 30.6 32.2 32.8 32.3 0.74", "O 153 (In3) 3.55 3.61 3.73 3.53 3.84 0.84", "O 138 (In4) 3.72 2.10 2.18 2.14 2.22 0.61", "In 31 (4 O) 3.72 -155 -148 -146 -158 0.18", "In 27 (5 O) 3.98 134 119 117 123 0.70", "O 78 (In4) 3.98 -2.01 -1.50 -1.39 -1.65 0.53", "O 158 (In4) 4.00 2.95 2.67 2.50 2.77 0.69"]}, "run_times": ["r²SCAN ground state, with core levels and field gradients, in VASP, 2 runs (173 to 174 atoms): 667 to 740 s each on 16 vCPUs (AMD EPYC).", "LAK ground state, with core levels and field gradients, in VASP (173 atoms): 583 s on 16 vCPUs (AMD EPYC).", "HSE06 ground state, with core levels and field gradients, in VASP (173 atoms): 3,437 s on 16 vCPUs (AMD EPYC)."]}